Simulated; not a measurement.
{"material": "amorphous C₅₁H₄₉ at 1.536 g/cm³", "nominal_atomic_percent": {"C": 51.0, "H": 49.0}, "how_its_cells_were_made": "Learned potentials (NEPs) cooled 6 melts of about 151 atoms (starting temperature 4000 K) at 8.8 to 35 K/ps, at the stated density. Of several coolings of each, the amorphous one of lowest energy was annealed by the learned potential PET-MAD. The amorphous ones were 6 from NEP89. VASP, in r²SCAN+rVV10 without spin, then relaxed each glass's atoms at 0 K. Springs hindered gas molecules from forming while it was hot. The density is an input. So fast a quench leaves far more dangling bonds than a real film has, and the composition may really crystallise or unmix.", "remarks": ["Some of these results are doubtful; see the notes after them."], "cell": "Number 5 of 5. One cell's values scatter about the glass's.", "atoms_in_the_cell": {"C": 77, "H": 74}, "structure": {"method": "A learned potential's quench, last relaxed in r²SCAN+rVV10 by our DFT code.", "cubic_cell_side_angstrom": 10.261, "positions_angstrom": {"C": [[8.14, 2.96, 6.62], [0.46, 0.47, 5.69], [6.01, 0.89, 3.34], [0.61, 7.5, 8.42], [7.14, 1.61, 3.21], [9.03, 6.98, 0.92], [7.18, 4.58, 8.89], [5.42, 4.89, 1.14], [0.02, 2.65, 8.01], [2.34, 10.1, 2.4], [1.55, 3.21, 0.4], [6.58, 7.02, 1.29], [2.19, 4.02, 9.74], [8.33, 4.39, 6.67], [10.13, 1.68, 5.69], [1.13, 10.07, 4.56], [5.28, 3.47, 0.69], [6.1, 7.7, 6.47], [2.43, 5.34, 10.12], [2.44, 3.6, 8.33], [5.26, 7.44, 7.69], [1.18, 5.1, 4.21], [6.92, 2.37, 6.49], [5.62, 2.98, 6.19], [1.85, 0.48, 3.63], [0.98, 7.39, 7.06], [8.13, 1.2, 0.44], [6.5, 5.72, 0.78], [7.16, 3.1, 3.39], [3.4, 9.62, 9.25], [0.15, 8.7, 8.9], [6.46, 8.83, 4.33], [5.22, 1.08, 8.53], [5.5, 9.04, 2.13], [8.94, 1.27, 1.57], [5.62, 8.49, 5.34], [1.86, 6.2, 5.04], [7.88, 5.14, 7.68], [0.88, 8.55, 6.27], [6.88, 0.9, 6.67], [7.79, 7.82, 0.95], [8.08, 7.13, 5.12], [2.82, 0.74, 9.44], [4.91, 9.7, 0.99], [6.15, 0.34, 7.63], [2.32, 1.87, 3.88], [4.25, 9.1, 5.34], [8.57, 1.73, 9.52], [8.0, 6.62, 7.62], [4.45, 6.77, 2.32], [7.9, 8.41, 4.37], [3.42, 5.91, 5.27], [0.05, 9.83, 8.1], [4.44, 5.43, 1.95], [5.98, 9.68, 3.22], [8.29, 3.89, 2.74], [1.66, 7.49, 4.29], [8.42, 0.89, 2.91], [9.83, 2.34, 9.36], [7.57, 5.33, 10.13], [1.22, 3.14, 7.61], [7.35, 7.18, 6.42], [5.54, 7.57, 2.0], [3.83, 0.54, 8.38], [1.34, 6.22, 6.43], [10.19, 7.57, 1.39], [8.82, 5.82, 0.1], [9.37, 2.11, 6.9], [0.42, 9.76, 6.77], [1.25, 7.17, 1.1], [3.86, 4.45, 5.25], [4.25, 9.05, 0.02], [1.51, 5.86, 0.77], [0.39, 2.42, 0.26], [1.21, 8.62, 4.88], [10.17, 1.85, 1.44], [5.26, 4.2, 5.73]], "H": [[1.35, 3.16, 6.53], [8.15, 4.96, 2.95], [10.06, 8.56, 1.82], [7.6, 7.08, 8.52], [8.32, 8.28, 3.37], [3.45, 0.49, 7.36], [7.25, 3.29, 4.45], [1.82, 3.39, 1.44], [2.88, 4.44, 7.79], [7.91, 1.63, 8.67], [3.59, 8.71, 6.1], [4.9, 0.53, 1.04], [3.1, 0.45, 1.93], [4.8, 3.41, 9.98], [10.01, 0.46, 8.58], [9.17, 1.08, 3.67], [8.5, 9.21, 4.85], [7.34, 3.51, 8.96], [3.19, 2.8, 8.28], [9.14, 6.92, 5.27], [9.26, 3.61, 3.16], [3.77, 8.96, 4.38], [1.75, 2.66, 3.4], [2.34, 2.09, 4.95], [5.98, 5.0, 5.6], [2.77, 9.12, 2.58], [1.16, 4.16, 4.75], [3.79, 4.09, 4.22], [5.76, 7.75, 8.61], [3.17, 3.82, 5.83], [4.65, 2.92, 1.4], [6.22, 9.54, 7.79], [4.81, 2.26, 6.23], [3.69, 6.36, 6.22], [6.24, 2.96, 0.63], [7.52, 0.28, 6.06], [1.7, 4.96, 3.26], [1.54, 9.97, 1.66], [8.35, 3.78, 1.67], [0.68, 6.64, 9.05], [7.15, 0.73, 0.51], [1.8, 0.88, 9.15], [4.0, 6.45, 4.52], [9.64, 5.38, 9.8], [6.2, 3.52, 3.1], [4.28, 7.96, 0.05], [7.68, 8.25, 10.2], [1.3, 5.28, 6.98], [5.25, 2.15, 8.33], [8.23, 10.09, 2.92], [2.01, 7.93, 1.0], [8.91, 4.86, 5.87], [4.34, 10.18, 5.5], [5.08, 1.41, 3.55], [0.73, 5.17, 1.08], [6.1, 4.71, 8.75], [0.16, 5.4, 3.99], [3.08, 5.99, 9.55], [9.05, 6.9, 7.58], [7.89, 8.69, 1.6], [10.13, 8.82, 9.93], [4.31, 7.95, 7.67], [3.61, 4.8, 2.25], [8.97, 1.18, 7.28], [1.83, 7.43, 3.23], [3.33, 1.97, 3.48], [5.54, 0.96, 9.56], [2.74, 8.91, 8.76], [3.13, 1.29, 0.06], [0.5, 1.96, 2.33], [7.67, 6.3, 4.52], [10.16, 2.33, 4.82], [3.61, 7.21, 2.82], [5.07, 6.37, 7.81]]}}, "density": {"method": "It's an input.", "g_per_cm3": 1.54}, "pressure": {"method": "The static pressure at that density, in r²SCAN+rVV10 by our DFT code.", "known_error": "It was within 1.5 GPa of VASP's in 19 films. It depends on the quench, and isn't a prediction of a deposited film's stress.", "gpa": 4.9}, "thermal_conductivity": {"method": "Calculated by the harmonic theory of Allen and Feldman, in r²SCAN+rVV10 without spin, by our plane-wave PAW DFT code. That relaxed the cell's atoms again at its volume, to 0.003 eV/Å, and found its force constants by perturbation theory, at 500 eV and the k-point (¼, ¼, ¼). They were interpolated to 4×4×4 wavevectors. The long-ranged forces of the Born charges are left out in this cell, where the filled and empty levels at that k-point, which may be a defect's, lie within 0.5 eV, and the levels there are smeared by 0.05 eV. A mode's diffusivity sums its couplings to the others by the heat flux, and we gave that sum's delta function a Gaussian's standard deviation of 2.4 meV, which is four spacings of the lower half of the modes. The modes have Bose–Einstein statistics, and the structure is frozen at every temperature. Anharmonicity, the long free paths of sound waves, any electrons' heat and a film's interfaces are left out.", "known_error": "It failed its check, and can read far too low. For 17 films of silicon nitride, silicon and carbon at room temperature, it gave a median 0.7 of the measured value, and 0.4 to 1.0 for eight in ten. It told them apart no better than one constant does. Hydrogenated silicon came out at a third of the measured value, and a bulk diamond-like carbon at under a tenth. Three carbon films read 0.8 to 1.5 at room temperature, and 0.4 to 0.9 at 100 K.", "at_300_k_w_per_m_k": 0.603, "along_x_y_and_z_at_300_k_w_per_m_k": [0.493, 0.679, 0.637], "by_temperature_w_per_m_k": {"100 K": 0.31, "150 K": 0.417, "200 K": 0.495, "250 K": 0.555, "300 K": 0.603, "400 K": 0.674, "500 K": 0.722, "600 K": 0.756}}, "notes_on_the_results": {"remarks": ["At this density 1 of the 6 melts ended with a large hole, or with no network that runs through the cell in all three directions, and is left out.", "The cells together hold free molecules, which a real film might lose: 2 C2H6, 2 CH4."]}, "run_times": ["r²SCAN+rVV10 relaxation, perturbation theory and Allen–Feldman sums in our DFT code (151 atoms): 770 s on 16 vCPUs (AMD EPYC)."]}